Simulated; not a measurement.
{"formula": "CePdCl6", "space_group": "P-1", "property": "Bader charges", "method": {"name": "r²SCAN+rVV10, with Bader's analysis of the density", "program": "our DFT code", "known_error": "In our tests on over 100 crystals, our DFT code's and VASP's mean charges of an element differed by 0.01 e in the median, and by about 0.3 e at most, in perchlorates, where our DFT code's match a calculation with all the electrons."}, "notes": ["Sites are numbered by element in the order of the structure's list, and are given only where an element's atoms differ by 0.05 e or more.", "A Bader charge is not an oxidation state: in a salt it's usually smaller, and in an alloy it also counts how the atoms share the space.", "Our own script averages the atoms' charges, and gives any maximum of the density on a bond between two like atoms of a non-metal or metalloid to those atoms."], "caution": "The crystal's structure or ground state is in some doubt; see the notes after the results.", "structure": {"cell": {"a": 6.029, "b": 6.719, "c": 6.957, "alpha": 55.95, "beta": 67.89, "gamma": 90}, "sites": [["Ce", "1a", 0, 0, 0], ["Pd", "1e", 0.5, 0.5, 0], ["Cl", "2i", -0.049, 0.7739, 0.4561], ["Cl", "2i", 0.2816, 0.4419, 0.8151], ["Cl", "2i", 0.4341, 0.8918, 0.8318]], "relaxed_in": "r²SCAN+rVV10", "starting_structure": "a calculated one from the Alexandria database"}, "values": {"mean_charges_e": {"Ce": 2.19, "Pd": 0.79, "Cl": -0.5}, "charges_of_unlike_sites_e": {"Cl1": -0.53, "Cl2": -0.48, "Cl3": -0.48}, "mean_basin_volumes_Å3": {"Ce": 18.2, "Pd": 16.9, "Cl": 28.8}}, "ground_state": {"method": "r²SCAN+rVV10", "program": "our DFT code", "energy_above_hull_meV_per_atom": 91, "magnetic_order": "none"}, "notes_on_the_results": {"notes": ["The remaining notes are on the crystal's structure and ground state.", "The crystal's relaxation moved far from the starting structure.", "In our tests on compounds of Rh, Ir, Pd, Pt or Au with oxygen or a halogen, so narrow a gap in r²SCAN+rVV10 was typically 45 to 65% narrower than HSE06's, which may itself be too wide."]}, "run_times": {"this_property": ["Our DFT code, r²SCAN+rVV10 single point with Bader charges (8 atoms, 180 k-points): 54 s on 16 vCPUs (Intel Xeon)."]}}